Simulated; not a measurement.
{"formula": "Hf3CS3", "space_group": "P2_1/m", "property": "electric field gradients and quadrupole couplings", "method": {"name": "r²SCAN", "program": "dft", "known_error": "In our tests on 74 crystals, 83 quadrupole couplings of various elements lay typically 10% from the measured ones, and within 25% four times in five, though small ones can be far off."}, "notes": ["The gradients are for atoms at rest. Vzz is the tensor's principal value of largest size. A coupling is the size of eQVzz/h, for the isotope's tabulated quadrupole moment Q (Stone, IAEA, INDC(NDS)-0833, 2021). A site's number counts its element's sites in the structure's order.", "Spin–orbit coupling is left out, which can move the gradients at and beside Hf. In our tests it moved some heavy elements' by next to nothing, and Bi's in Bi₂Se₃ by over half."], "caution": "Some of these results are doubtful; see the notes after them.", "values": {"sites": {"Hf1": {"Vzz_1e21_V_per_m2": -5.91, "asymmetry": 0.18, "isotope": "177Hf", "quadrupole_coupling_size_MHz": 482, "highest_NQR_line_MHz": 103}, "Hf2": {"Vzz_1e21_V_per_m2": 10.7, "asymmetry": 0.37, "isotope": "177Hf", "quadrupole_coupling_size_MHz": 876, "highest_NQR_line_MHz": 185}, "Hf3": {"Vzz_1e21_V_per_m2": -12.7, "asymmetry": 0.18, "isotope": "177Hf", "quadrupole_coupling_size_MHz": 1033, "highest_NQR_line_MHz": 221}, "C": {"Vzz_1e21_V_per_m2": -0.13, "asymmetry": 0.55}, "S1": {"Vzz_1e21_V_per_m2": 3.84, "asymmetry": 0.05, "Vzz_axis": "along c (towards a neighbouring Hf)", "isotope": "33S", "quadrupole_coupling_size_MHz": 6.44, "highest_NQR_line_MHz": 3.22}, "S2": {"Vzz_1e21_V_per_m2": -4.2, "asymmetry": 0.52, "Vzz_axis": "at 12° to its shortest bond (to Hf)", "isotope": "33S", "quadrupole_coupling_size_MHz": 7.05, "highest_NQR_line_MHz": 3.68}, "S3": {"Vzz_1e21_V_per_m2": 0.42, "asymmetry": 0.99, "isotope": "33S", "quadrupole_coupling_size_MHz": 0.708, "highest_NQR_line_MHz": 0.408}}}, "structure": {"cell": {"a": 7.16, "b": 3.479, "c": 9.934, "beta": 91.17}, "sites": [["Hf", "2e", 0.0991, 0.25, 0.3886], ["Hf", "2e", 0.1245, 0.25, 0.8534], ["Hf", "2e", 0.6676, 0.25, 0.3754], ["C", "2e", 0.1234, 0.25, 0.6253], ["S", "2e", 0.132, 0.25, 0.1265], ["S", "2e", 0.6217, 0.25, 0.6294], ["S", "2e", 0.6257, 0.25, 0.1256]], "relaxed_in": "r²SCAN", "starting_structure": "a calculated one from the Alexandria database"}, "ground_state": {"method": "r²SCAN", "program": "dft", "energy_above_hull_meV_per_atom": 12, "magnetic_order": "none"}, "notes_on_the_results": {"notes": ["By Löwdin's projections, S1's p orbital along the axis of Vzz holds 1.51 electrons, and the two across it 1.56 each on average; S2's p orbital along the axis of Vzz holds 1.60 electrons, and the two across it 1.54 each on average; S3's p orbital along the axis of Vzz holds 1.51 electrons, and the two across it 1.52 each on average. These counts move charge from anions to cations, so they compare only between sites with like neighbours, and to about 0.03 electron. So small an imbalance says little about the gradient.", "At Hf1, Hf2, Hf3 and C, a coarser mesh of k-points may change the gradient by up to a quarter, or by 0.04 × 10²¹ V/m² where it is small.", "Where the asymmetry is near 1, Vzz's sign and axis say little."]}, "run_times": {"this_property": ["r²SCAN single point with electric field gradients, 2 runs (14 atoms): 19 s (336 k-points) and 32 s (770 k-points) on 16 vCPUs (Intel Xeon).", "r²SCAN single point (14 atoms, 336 k-points): 28 s on 16 vCPUs (Intel Xeon).", "Together these used 21 vCPU-minutes."]}}